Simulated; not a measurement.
{"formula": "Ba4Cu3Ga", "space_group": "Pmm2", "property": "electric field gradients and quadrupole couplings", "method": {"name": "r²SCAN", "program": "dft", "known_error": "In our tests on 74 crystals, 83 quadrupole couplings of various elements lay typically 10% from the measured ones, and within 25% four times in five, though small ones can be far off."}, "notes": ["The gradients are for atoms at rest. Vzz is the tensor's principal value of largest size. A coupling is the size of eQVzz/h, for the isotope's tabulated quadrupole moment Q (Stone, IAEA, INDC(NDS)-0833, 2021). A site's number counts its element's sites in the structure's order."], "caution": "Some of these results are doubtful; see the notes after them.", "structure": {"cell": {"a": 4.598, "b": 5.006, "c": 11.285}, "sites": [["Ba", "1a", 0, 0, 0], ["Ba", "1b", 0, 0.5, 0.508], ["Ba", "1c", 0.5, 0, 0.7068], ["Ba", "1d", 0.5, 0.5, 0.216], ["Cu", "1a", 0, 0, 0.3203], ["Cu", "1b", 0, 0.5, 0.8145], ["Cu", "1c", 0.5, 0, 0.4023], ["Ga", "1d", 0.5, 0.5, 0.8989]], "relaxed_in": "r²SCAN", "starting_structure": "a calculated one from the Alexandria database"}, "values": {"sites": {"Ba1": {"Vzz_1e21_V_per_m2": -6.85, "asymmetry": 0.77, "isotope": "137Ba", "quadrupole_coupling_size_MHz": 39.1, "highest_NQR_line_MHz": 21.4}, "Ba2": {"Vzz_1e21_V_per_m2": -4.06, "asymmetry": 0.07, "isotope": "137Ba", "quadrupole_coupling_size_MHz": 23.2, "highest_NQR_line_MHz": 11.6}, "Ba3": {"Vzz_1e21_V_per_m2": 8.74, "asymmetry": 0.96, "isotope": "137Ba", "quadrupole_coupling_size_MHz": 49.9, "highest_NQR_line_MHz": 28.5}, "Ba4": {"Vzz_1e21_V_per_m2": -3.71, "asymmetry": 0.93, "isotope": "137Ba", "quadrupole_coupling_size_MHz": 21.2, "highest_NQR_line_MHz": 12.0}, "Cu1": {"Vzz_1e21_V_per_m2": -3.66, "asymmetry": 0.86, "Vzz_axis": "along a", "isotope": "63Cu", "quadrupole_coupling_size_MHz": 19.5, "highest_NQR_line_MHz": 10.9}, "Cu2": {"Vzz_1e21_V_per_m2": -6.03, "asymmetry": 0.05, "Vzz_axis": "along a", "isotope": "63Cu", "quadrupole_coupling_size_MHz": 32.1, "highest_NQR_line_MHz": 16.0}, "Cu3": {"Vzz_1e21_V_per_m2": -3.81, "asymmetry": 0.45, "Vzz_axis": "along a", "isotope": "63Cu", "quadrupole_coupling_size_MHz": 20.3, "highest_NQR_line_MHz": 10.5}, "Ga": {"Vzz_1e21_V_per_m2": 4.36, "asymmetry": 0.91, "isotope": "69Ga", "quadrupole_coupling_size_MHz": 18.0, "highest_NQR_line_MHz": 10.2}}}, "ground_state": {"method": "r²SCAN", "program": "dft", "energy_above_hull_meV_per_atom": 66, "magnetic_order": "none", "kind_of_order_is_decided_in_this_method": false}, "notes_on_the_results": {"notes": ["By Löwdin's projections, Cu1's d orbitals hold 9.79 electrons, and dxy + dx²−y² − (dxz + dyz)/2 − dz² is +0.01, with z along the axis of Vzz; Cu2's d orbitals hold 9.74 electrons, and dxy + dx²−y² − (dxz + dyz)/2 − dz² is +0.05, with z along the axis of Vzz; Cu3's d orbitals hold 9.79 electrons, and dxy + dx²−y² − (dxz + dyz)/2 − dz² is +0.01, with z along the axis of Vzz. These counts move charge from anions to cations, so they compare only between sites with like neighbours, and to about 0.03 electron. A positive imbalance makes Vzz more positive, but uneven p orbitals, which aren't counted, often outweigh it.", "At Ba1, Ba2, Ba3, Ba4 and Ga, a coarser mesh of k-points may change the gradient by up to a quarter, or by 0.04 × 10²¹ V/m² where it is small.", "Where the asymmetry is near 1, Vzz's sign and axis say little."]}, "run_times": {"this_property": ["r²SCAN single point with electric field gradients, 2 runs (8 atoms): 27 s (720 k-points) and 68 s (1,440 k-points) on 16 vCPUs (AMD EPYC).", "r²SCAN single point (8 atoms, 336 k-points): 70 s on 4 vCPUs (AMD EPYC).", "Together these used 30 vCPU-minutes."]}}